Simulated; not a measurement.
{"series": "Wet etching of SiH(OH)–SiH₂ in the ring SiH(OH)(SiH₂)₅, with 3 further water molecules", "what_changes": "the etchant", "about": "These values are gathered from the members' own records, and the series may have further members that aren't given here. A pair of members is compared in the methods that have both. The methods disagree on it if two put it in opposite orders, each by more than any stated margin, and it's otherwise too close to tell if one is within that margin. Signs are counted likewise. A percentage is null where the mean size is within the margin. Agreement between methods doesn't show that they're right.", "quantities": [{"quantity": "the free-energy barrier at 25 °C, in kJ/mol, as the largest rise from the separate reactants, their complex or an intermediate", "methods_and_checks": ["Each cluster is a free molecule, whose name gives the bond that breaks after a dash, or as atoms 1 and 2 of its SMILES, and one step's rate isn't a film's etch rate. The functionals' values are def2-TZVPD single points by PySCF 2.15.1, in SMD water unless another continuum is named, on B3LYP-D4's structures, which a learned potential proposed, and with B3LYP-D4's vibrations. Any CCSD(T) is Psi4 1.11's DLPNO, with MP2's correction to the basis limit and ωB97M-V's solvation. The separate reactants are the cluster alone, and the etchant with its waters, each at 1 mol/L but for water, which is pure. Every method's barrier is along the path whose top is the lowest found by ωB97M-V, though it may start from a minimum beside that path, and every method's highest free energy is on that same path, which needn't be the lowest by the other methods. These calculations missed their check against measurements. ωB97M-V's barriers are 13 kJ/mol (17%) off on average for molecules in water, and order 49 of 53 clearly different pairs rightly, but its differences are about as far off as the measured ones are large. Against films' etch rates it's 27 kJ/mol (30%) off for Si, Ge and their compounds, and 44 (54%) too low for metals' oxides. It orders only 24 of 35 clear pairs of films rightly, and wrongly makes nitride faster than silica in dilute HF, and Ge slower than Si in H₂O₂.", {"for": ["OH⁻"], "about": "Water's own path also runs in such a bath, so a barrier above water's doesn't mean that this etchant slows the step."}, {"for": ["H₂O₂, as an oxidant", "HO₂⁻, as an oxidant", "peracetic acid, as an oxidant"], "about": "In our oxidations by peroxides, ωB97M-V is on average 14 kJ/mol (about 12% of the barrier) above CCSD(T) at 100 highest saddles whose O–O is over 1.7 Å, by up to 49, but on average level with it at 292 shorter ones. So a barrier with a long O–O is probably too high, and its choice between two mechanisms with unlike O–O lengths is unreliable."}, {"for": ["H₂O₂, as an oxidant", "HO₂⁻, as an oxidant", "peracetic acid, as an oxidant"], "about": "The products' complex is the lowest oxidised form that was found, which may lie further steps beyond the last saddle."}], "members": [{"member": "water", "note": "Direct. Its record lists a doubt.", "ωB97M-V": 88.5, "PBE0-D3(BJ)": 90.3, "r²SCAN-D4": 87.7, "LC-ωPBE-D3(BJ)": 106.7, "ωB97M-V in C-PCM": 101.7}, {"member": "OH⁻", "note": "Associative.", "ωB97M-V": 54.0, "PBE0-D3(BJ)": 61.3, "r²SCAN-D4": 57.4, "LC-ωPBE-D3(BJ)": 57.0, "ωB97M-V in C-PCM": 47.1}, {"member": "HF", "note": "Associative.", "ωB97M-V": 76.8, "PBE0-D3(BJ)": 83.7, "r²SCAN-D4": 78.6, "LC-ωPBE-D3(BJ)": 98.7, "ωB97M-V in C-PCM": 88.0}, {"member": "F⁻", "note": "Associative. Its record lists a doubt.", "ωB97M-V": 43.6, "PBE0-D3(BJ)": 51.9, "r²SCAN-D4": 45.0, "LC-ωPBE-D3(BJ)": 73.1, "ωB97M-V in C-PCM": 37.9}, {"member": "HF₂⁻", "note": "Associative.", "ωB97M-V": 61.3, "PBE0-D3(BJ)": 64.6, "r²SCAN-D4": 58.4, "LC-ωPBE-D3(BJ)": 86.9, "ωB97M-V in C-PCM": 55.7}, {"member": "H₂O₂, as an oxidant", "note": "Oxidation in several steps.", "ωB97M-V": 89.4, "PBE0-D3(BJ)": 85.0, "r²SCAN-D4": 69.8, "LC-ωPBE-D3(BJ)": 106.1, "ωB97M-V in C-PCM": 96.0}, {"member": "HO₂⁻, as an oxidant", "note": "Oxidation in several steps.", "ωB97M-V": 32.8, "PBE0-D3(BJ)": 41.4, "r²SCAN-D4": 38.2, "LC-ωPBE-D3(BJ)": 60.2, "ωB97M-V in C-PCM": 32.7}, {"member": "peracetic acid, as an oxidant", "note": "Oxidation in several steps.", "ωB97M-V": 77.4, "PBE0-D3(BJ)": 70.9, "r²SCAN-D4": 55.2, "LC-ωPBE-D3(BJ)": 94.0, "ωB97M-V in C-PCM": 92.6}], "agreement": {"margin": 4.0, "all methods": {"on_each_member's_sign": {"agree": 8, "disagree": 0}, "on_each_pair's_order": {"agree": 19, "disagree": 3, "too_close_to_tell": 6}}, "PBE0-D3(BJ) against ωB97M-V": {"on_each_member's_sign": {"agree": 8, "disagree": 0}, "on_each_pair's_order": {"agree": 24, "disagree": 0, "too_close_to_tell": 4}, "mean_difference": 3.16, "mean_absolute_difference_as_percent_of_the_mean_size": 9.0, "mean_absolute_difference_in_changes_between_members_as_percent_of_their_mean_size": 26.8}, "r²SCAN-D4 against ωB97M-V": {"on_each_member's_sign": {"agree": 8, "disagree": 0}, "on_each_pair's_order": {"agree": 22, "disagree": 1, "too_close_to_tell": 5}, "mean_difference": -4.19, "mean_absolute_difference_as_percent_of_the_mean_size": 11.0, "mean_absolute_difference_in_changes_between_members_as_percent_of_their_mean_size": 45.9}, "LC-ωPBE-D3(BJ) against ωB97M-V": {"on_each_member's_sign": {"agree": 8, "disagree": 0}, "on_each_pair's_order": {"agree": 24, "disagree": 1, "too_close_to_tell": 3}, "mean_difference": 19.9, "mean_absolute_difference_as_percent_of_the_mean_size": 30.3, "mean_absolute_difference_in_changes_between_members_as_percent_of_their_mean_size": 38.2}, "ωB97M-V in C-PCM against ωB97M-V": {"on_each_member's_sign": {"agree": 8, "disagree": 0}, "on_each_pair's_order": {"agree": 25, "disagree": 0, "too_close_to_tell": 3}, "mean_difference": 3.49, "mean_absolute_difference_as_percent_of_the_mean_size": 12.3, "mean_absolute_difference_in_changes_between_members_as_percent_of_their_mean_size": 43.4}}}, {"quantity": "the path's highest free energy above the separate reactants at 25 °C, in kJ/mol", "methods_and_checks": ["Each cluster is a free molecule, whose name gives the bond that breaks after a dash, or as atoms 1 and 2 of its SMILES, and one step's rate isn't a film's etch rate. The functionals' values are def2-TZVPD single points by PySCF 2.15.1, in SMD water unless another continuum is named, on B3LYP-D4's structures, which a learned potential proposed, and with B3LYP-D4's vibrations. Any CCSD(T) is Psi4 1.11's DLPNO, with MP2's correction to the basis limit and ωB97M-V's solvation. The separate reactants are the cluster alone, and the etchant with its waters, each at 1 mol/L but for water, which is pure. Every method's barrier is along the path whose top is the lowest found by ωB97M-V, though it may start from a minimum beside that path, and every method's highest free energy is on that same path, which needn't be the lowest by the other methods. These calculations missed their check against measurements. ωB97M-V's barriers are 13 kJ/mol (17%) off on average for molecules in water, and order 49 of 53 clearly different pairs rightly, but its differences are about as far off as the measured ones are large. Against films' etch rates it's 27 kJ/mol (30%) off for Si, Ge and their compounds, and 44 (54%) too low for metals' oxides. It orders only 24 of 35 clear pairs of films rightly, and wrongly makes nitride faster than silica in dilute HF, and Ge slower than Si in H₂O₂.", {"for": ["OH⁻"], "about": "Water's own path also runs in such a bath, so a barrier above water's doesn't mean that this etchant slows the step."}, {"for": ["H₂O₂, as an oxidant", "HO₂⁻, as an oxidant", "peracetic acid, as an oxidant"], "about": "In our oxidations by peroxides, ωB97M-V is on average 14 kJ/mol (about 12% of the barrier) above CCSD(T) at 100 highest saddles whose O–O is over 1.7 Å, by up to 49, but on average level with it at 292 shorter ones. So a barrier with a long O–O is probably too high, and its choice between two mechanisms with unlike O–O lengths is unreliable."}, {"for": ["H₂O₂, as an oxidant", "HO₂⁻, as an oxidant", "peracetic acid, as an oxidant"], "about": "The products' complex is the lowest oxidised form that was found, which may lie further steps beyond the last saddle."}], "members": [{"member": "water", "ωB97M-V": 88.5, "PBE0-D3(BJ)": 90.3, "r²SCAN-D4": 87.7, "LC-ωPBE-D3(BJ)": 106.7, "ωB97M-V in C-PCM": 101.7}, {"member": "OH⁻", "ωB97M-V": 38.0, "PBE0-D3(BJ)": 43.2, "r²SCAN-D4": 35.7, "LC-ωPBE-D3(BJ)": 46.0, "ωB97M-V in C-PCM": 32.3}, {"member": "HF", "ωB97M-V": 76.8, "PBE0-D3(BJ)": 83.7, "r²SCAN-D4": 78.6, "LC-ωPBE-D3(BJ)": 98.7, "ωB97M-V in C-PCM": 88.0}, {"member": "F⁻", "ωB97M-V": 43.6, "PBE0-D3(BJ)": 51.9, "r²SCAN-D4": 45.0, "LC-ωPBE-D3(BJ)": 73.1, "ωB97M-V in C-PCM": 37.9}, {"member": "HF₂⁻", "ωB97M-V": 61.3, "PBE0-D3(BJ)": 64.6, "r²SCAN-D4": 58.4, "LC-ωPBE-D3(BJ)": 86.9, "ωB97M-V in C-PCM": 55.7}, {"member": "H₂O₂, as an oxidant", "ωB97M-V": 89.4, "PBE0-D3(BJ)": 85.0, "r²SCAN-D4": 69.8, "LC-ωPBE-D3(BJ)": 106.1, "ωB97M-V in C-PCM": 96.0}, {"member": "HO₂⁻, as an oxidant", "ωB97M-V": 32.8, "PBE0-D3(BJ)": 37.5, "r²SCAN-D4": 30.8, "LC-ωPBE-D3(BJ)": 60.2, "ωB97M-V in C-PCM": 29.4}, {"member": "peracetic acid, as an oxidant", "ωB97M-V": 77.4, "PBE0-D3(BJ)": 70.9, "r²SCAN-D4": 55.2, "LC-ωPBE-D3(BJ)": 94.0, "ωB97M-V in C-PCM": 92.6}], "agreement": {"margin": 4.0, "all methods": {"on_each_member's_sign": {"agree": 8, "disagree": 0}, "on_each_pair's_order": {"agree": 22, "disagree": 3, "too_close_to_tell": 3}}, "PBE0-D3(BJ) against ωB97M-V": {"on_each_member's_sign": {"agree": 8, "disagree": 0}, "on_each_pair's_order": {"agree": 25, "disagree": 0, "too_close_to_tell": 3}, "mean_difference": 2.41, "mean_absolute_difference_as_percent_of_the_mean_size": 8.1, "mean_absolute_difference_in_changes_between_members_as_percent_of_their_mean_size": 22.4}, "r²SCAN-D4 against ωB97M-V": {"on_each_member's_sign": {"agree": 8, "disagree": 0}, "on_each_pair's_order": {"agree": 24, "disagree": 1, "too_close_to_tell": 3}, "mean_difference": -5.83, "mean_absolute_difference_as_percent_of_the_mean_size": 10.4, "mean_absolute_difference_in_changes_between_members_as_percent_of_their_mean_size": 36.5}, "LC-ωPBE-D3(BJ) against ωB97M-V": {"on_each_member's_sign": {"agree": 8, "disagree": 0}, "on_each_pair's_order": {"agree": 25, "disagree": 1, "too_close_to_tell": 2}, "mean_difference": 20.5, "mean_absolute_difference_as_percent_of_the_mean_size": 32.3, "mean_absolute_difference_in_changes_between_members_as_percent_of_their_mean_size": 30.7}, "ωB97M-V in C-PCM against ωB97M-V": {"on_each_member's_sign": {"agree": 8, "disagree": 0}, "on_each_pair's_order": {"agree": 24, "disagree": 0, "too_close_to_tell": 4}, "mean_difference": 3.22, "mean_absolute_difference_as_percent_of_the_mean_size": 13.1, "mean_absolute_difference_in_changes_between_members_as_percent_of_their_mean_size": 39.3}}}, {"quantity": "the free energy of the whole reaction with the neutral reagent, between separate molecules with no explicit water at 25 °C, in kJ/mol", "methods_and_checks": ["Each cluster is a free molecule, whose name gives the bond that breaks after a dash, or as atoms 1 and 2 of its SMILES, and one step's rate isn't a film's etch rate. The functionals' values are def2-TZVPD single points by PySCF 2.15.1, in SMD water unless another continuum is named, on B3LYP-D4's structures, which a learned potential proposed, and with B3LYP-D4's vibrations. Any CCSD(T) is Psi4 1.11's DLPNO, with MP2's correction to the basis limit and ωB97M-V's solvation. The separate reactants are the cluster alone, and the etchant with its waters, each at 1 mol/L but for water, which is pure.", "Against eight measured equilibria, ωB97M-V's net reactions are 28 kJ/mol (109%) too favourable for the four in which HF replaces a borate's OH, and 6 (47%) off on average for the rest.", {"for": ["HF"], "about": "Against the NBS tables (Wagman et al., J. Phys. Chem. Ref. Data 11, Suppl. 2, 1982), ωB97M-V in SMD hydrates a lone HF 14 kJ/mol (43%) too weakly, and a water 4 kJ/mol (16%) too strongly, which by itself makes the side with HF too high."}], "members": [{"member": "water", "ωB97M-V": -79.5, "PBE0-D3(BJ)": -61.9, "r²SCAN-D4": -73.3, "LC-ωPBE-D3(BJ)": -66.0, "CCSD(T)": -72.2, "ωB97M-V in C-PCM": -76.7}, {"member": "HF", "ωB97M-V": -112.0, "PBE0-D3(BJ)": -89.5, "r²SCAN-D4": -106.6, "LC-ωPBE-D3(BJ)": -97.1, "CCSD(T)": -102.9, "ωB97M-V in C-PCM": -108.6}, {"member": "H₂O₂, as an oxidant", "ωB97M-V": -514.1, "PBE0-D3(BJ)": -488.3, "r²SCAN-D4": -502.9, "LC-ωPBE-D3(BJ)": -503.4, "CCSD(T)": -521.2, "ωB97M-V in C-PCM": -515.5}, {"member": "peracetic acid, as an oxidant", "ωB97M-V": -517.4, "PBE0-D3(BJ)": -489.3, "r²SCAN-D4": -496.8, "LC-ωPBE-D3(BJ)": -507.8, "CCSD(T)": -521.8, "ωB97M-V in C-PCM": -516.9}], "agreement": {"margin": 4.0, "all methods": {"on_each_member's_sign": {"agree": 4, "disagree": 0}, "on_each_pair's_order": {"agree": 5, "disagree": 1}}, "PBE0-D3(BJ) against ωB97M-V": {"on_each_member's_sign": {"agree": 4, "disagree": 0}, "on_each_pair's_order": {"agree": 5, "disagree": 0, "too_close_to_tell": 1}, "mean_difference": 23.5, "mean_absolute_difference_as_percent_of_the_mean_size": 7.7, "mean_absolute_difference_in_changes_between_members_as_percent_of_their_mean_size": 2.0}, "r²SCAN-D4 against ωB97M-V": {"on_each_member's_sign": {"agree": 4, "disagree": 0}, "on_each_pair's_order": {"agree": 5, "disagree": 0, "too_close_to_tell": 1}, "mean_difference": 10.9, "mean_absolute_difference_as_percent_of_the_mean_size": 3.5, "mean_absolute_difference_in_changes_between_members_as_percent_of_their_mean_size": 2.9}, "LC-ωPBE-D3(BJ) against ωB97M-V": {"on_each_member's_sign": {"agree": 4, "disagree": 0}, "on_each_pair's_order": {"agree": 5, "disagree": 0, "too_close_to_tell": 1}, "mean_difference": 12.2, "mean_absolute_difference_as_percent_of_the_mean_size": 4.0, "mean_absolute_difference_in_changes_between_members_as_percent_of_their_mean_size": 1.1}, "CCSD(T) against ωB97M-V": {"on_each_member's_sign": {"agree": 4, "disagree": 0}, "on_each_pair's_order": {"agree": 5, "disagree": 0, "too_close_to_tell": 1}, "mean_difference": 1.22, "mean_absolute_difference_as_percent_of_the_mean_size": 2.3, "mean_absolute_difference_in_changes_between_members_as_percent_of_their_mean_size": 3.5}, "ωB97M-V in C-PCM against ωB97M-V": {"on_each_member's_sign": {"agree": 4, "disagree": 0}, "on_each_pair's_order": {"agree": 5, "disagree": 0, "too_close_to_tell": 1}, "mean_difference": 1.33, "mean_absolute_difference_as_percent_of_the_mean_size": 0.7, "mean_absolute_difference_in_changes_between_members_as_percent_of_their_mean_size": 1.0}}}]}